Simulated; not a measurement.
{"formula": "Sr2CaCu9", "space_group": "R-3m", "property": "Bader charges", "method": {"name": "r²SCAN, with Bader's analysis of the density", "program": "our DFT code", "known_error": "In our tests on over 100 crystals, our DFT code's and VASP's mean charges of an element differed by 0.01 e in the median, and by about 0.3 e at most, in perchlorates, where our DFT code's match a calculation with all the electrons."}, "notes": ["Sites are numbered by element in the order of the structure's list, and are given only where an element's atoms differ by 0.05 e or more.", "A Bader charge is not an oxidation state: in a salt it's usually smaller, and in an alloy it also counts how the atoms share the space.", "Our own script averages the atoms' charges, and gives any maximum of the density on a bond between two like atoms of a non-metal or metalloid to those atoms.", "Electrons between the atoms, as in an electride, count as an atom's unless the density has a maximum there."], "structure": {"cell": {"a": 5.225, "c": 25.592}, "sites": [["Sr", "6c", 0, 0, 0.1396], ["Ca", "3a", 0, 0, 0], ["Cu", "3b", 0, 0, 0.5], ["Cu", "6c", 0, 0, 0.3314], ["Cu", "18h", 0.1631, 0.8369, 0.4107]], "relaxed_in": "r²SCAN", "starting_structure": "a calculated one from the Alexandria database"}, "values": {"mean_charges_e": {"Sr": 1.21, "Ca": 1.4, "Cu": -0.42}, "charges_of_unlike_sites_e": {"Cu1": -0.63, "Cu2": -0.28, "Cu3": -0.44}, "mean_basin_volumes_Å3": {"Sr": 17.9, "Ca": 13.6, "Cu": 16.9}}, "ground_state": {"method": "r²SCAN", "program": "our DFT code", "energy_above_hull_meV_per_atom": 81, "magnetic_order": "none"}, "run_times": {"this_property": ["Our DFT code, r²SCAN single point with Bader charges (12 atoms, 500 k-points): 58 s on 4 vCPUs (Intel Xeon)."]}}